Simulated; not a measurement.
{"formula": "La2TaON3", "space_group": "Immm", "property": "spin–orbit splittings at the band edges", "method": {"name": "r²SCAN with spin–orbit coupling", "program": "dft", "known_error": "In our tests on 11 semiconductors with no atom heavier than tellurium, r²SCAN's split-off energies were typically 5% under the measured ones (in Carrier and Wei, arXiv:cond-mat/0403409), while its gaps are usually too narrow, and its spin splittings have had only one test against measurement (Sakano et al., arXiv:1205.3005)."}, "notes": ["The bands, and so the gap, were made self-consistent with spin–orbit coupling, with no atom moved.", "The crystal has an inversion, which with time reversal keeps every level twofold, so no band's spins are split."], "caution": "The crystal's structure or ground state is in some doubt; see the notes after the results.", "values": {"r²SCAN_gap_without_the_coupling_eV": 0.67, "r²SCAN_gap_with_the_coupling_eV": 0.62, "valence_top_at": "Γ", "conduction_bottom_at": "Γ", "valence_spin_splitting_meV": 0, "valence_spin_splitting_coefficient_α_eV_Å": 0, "conduction_spin_splitting_meV": 0, "conduction_spin_splitting_coefficient_α_eV_Å": 0}, "structure": {"cell": {"a": 3.986, "b": 4.062, "c": 12.843}, "sites": [["La", "4i", 0, 0, 0.3508], ["Ta", "2a", 0, 0, 0], ["O", "2b", 0, 0.5, 0.5], ["N", "2d", 0.5, 0, 0.5], ["N", "4i", 0, 0, 0.1649]], "relaxed_in": "r²SCAN", "starting_structure": "a calculated one from the Alexandria database"}, "ground_state": {"method": "r²SCAN", "program": "dft", "energy_above_hull_meV_per_atom": 88, "magnetic_order": "none"}, "notes_on_the_results": {"notes": ["Without the coupling, neither edge is a threefold level that lies clear of the other bands, so no split-off energy is given.", "The remaining notes are on the crystal's structure and ground state.", "The crystal lies 88 meV per atom above another structure of this formula, one from our own calculations in space group I4mm.", "At its size, the gap in r²SCAN is typically 20 to 40% too narrow, by our tests, and can be under half the real one."]}, "run_times": {"this_property": ["r²SCAN+SOC single point with band energies (7 atoms, 147 k-points, with a search for the band edges over many further k-points): 7 s on 16 vCPUs (AMD EPYC)."]}}